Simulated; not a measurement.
{"material": "amorphous Ga₀.₈Al₀.₂O₁.₅ on GaAs", "family": "amorphous insulators on silicon, germanium and other cubic channels", "design": {"channel": "GaAs", "host": "Ga", "guest": "Al", "share": 0.2, "nitrogen": 0}, "what": "one cell of amorphous Ga₀.₈Al₀.₂O₁.₅", "formula": "Al10Ga40O75", "method": "Quenched from the melt with the learned potential PET-MAD, which also gave the vibrations, and relaxed with its cell in r²SCAN (our DFT code). The gap with vibrations is from one snapshot, so its difference from the gap at rest is noisy. A gap is at Γ. It passes over one filled level for every 20 anions, and up to as many empty ones that are spread over fewer than ten atoms. The optical permittivity is from r²SCAN in VASP.", "check_against_measurements": {"summary": "This method failed its check, against internal photoemission from one group on 12 channels and photoemission from seven groups on silicon. Between channels, a change in the insulator's conduction edge over the channel's valence edge was 0.68 eV off (root mean square), where 0.5 was allowed and predicting no change gives 0.70. A change of insulator was 0.69 eV off for electrons, against 0.64, and 0.87 for holes, against 0.92. Without silica, both were about twice as far off as predicting no change. Against internal photoemission, the conduction edges of insulators other than silica lay 0.5 eV too low on silicon, on average, and 0.5 eV too high on germanium. Barriers for holes were 0.7 eV too high on average, and Al₂O₃'s and HfO₂'s on silicon 0.9 to 2.3 eV too high. Nine of the alloy channels weren't compared, SiGe among them. The channel's gap, which the barrier for electrons subtracts, is unchecked, as are the density, the permittivity and the bonds.", "properties": {}}, "caveats": ["By our own rule, a cell is partly crystallised if its cations' strongest Bragg peak is over half a perfect crystal's. Glassy ones have 0.15 to 0.4 of it, and some lie between.", "The hybrid's gaps of these glasses can miss those of real films by about 2 eV either way. Silica's is 9.9 eV against a measured 8.9 (Afanas'ev and Stesmans, 2000)."], "quench_ps": 13.8, "partly_crystallised": false, "density_g_cm3": 4.508, "optical_permittivity_zz": 3.17, "gap_ev": {"r2scan": 2.879, "hse06": 4.017, "dielectric_dependent_pbe0": 5.42, "dielectric_dependent_pbe0_with_vibrations": 5.243}, "cations": {"Al": {"anions_around": 4.3, "median_bond_angstrom": 1.78}, "Ga": {"anions_around": 4.6, "median_bond_angstrom": 1.9}}, "largest_force_left_ev_angstrom": 0.024, "structure_from_learned_potential": {"lattice_angstrom": [[11.642, 0.0, 0.0], [0.0, 11.642, 0.0], [0.0, 0.0, 11.642]], "sites_fractional": [["Ga", 0.7462, 0.2274, 0.8195], ["O", 0.3956, 0.4602, 0.3893], ["O", 0.5896, 0.2546, 0.0806], ["O", 0.988, 0.078, 0.3451], ["Ga", 0.2257, 0.3904, 0.7451], ["Al", 0.9586, 0.5001, 0.366], ["O", 0.0387, 0.4716, 0.4925], ["Ga", 0.424, 0.7774, 0.2237], ["Ga", 0.3455, 0.8869, 0.6589], ["Ga", 0.0312, 0.0698, 0.5071], ["Ga", 0.0241, 0.8239, 0.9776], ["O", 0.1771, 0.5402, 0.7809], ["O", 0.1808, 0.0553, 0.4524], ["O", 0.3829, 0.8001, 0.072], ["O", 0.8876, 0.6519, 0.6807], ["Ga", 0.5658, 0.6081, 0.8775], ["Ga", 0.8513, 0.2234, 0.5603], ["O", 0.7201, 0.6146, 0.8372], ["Ga", 0.311, 0.1482, 0.7278], ["Ga", 0.2302, 0.9199, 0.3862], ["O", 0.4805, 0.0176, 0.0499], ["Ga", 0.9865, 0.0783, 0.974], ["O", 0.6044, 0.0637, 0.2542], ["O", 0.0265, 0.0353, 0.6767], ["O", 0.8157, 0.9258, 0.2988], ["O", 0.3202, 0.6118, 0.6025], ["O", 0.8819, 0.4967, 0.05], ["Ga", 0.3183, 0.6275, 0.7729], ["O", 0.5413, 0.4623, 0.9385], ["O", 0.1765, 0.2389, 0.7516], ["Ga", 0.2491, 0.1555, 0.3201], ["O", 0.0877, 0.8596, 0.3169], ["O", 0.3905, 0.2362, 0.6169], ["Ga", 0.3261, 0.7123, 0.468], ["O", 0.6026, 0.3064, 0.2967], ["O", 0.8159, 0.2439, 0.2438], ["O", 0.6783, 0.0978, 0.8785], ["O", 0.2198, 0.4113, 0.2225], ["O", 0.1457, 0.1845, 0.1982], ["Ga", 0.9809, 0.2043, 0.2445], ["Ga", 0.5729, 0.8124, 0.547], ["O", 0.3211, 0.7998, 0.331], ["O", 0.8893, 0.7324, 0.9603], ["Ga", 0.4463, 0.0676, 0.193], ["Ga", 0.8511, 0.5857, 0.9224], ["Ga", 0.5447, 0.8557, 0.0331], ["Ga", 0.5194, 0.0628, 0.8998], ["Al", 0.8034, 0.5418, 0.1723], ["Al", 0.7541, 0.7079, 0.7196], ["Ga", 0.0369, 0.6241, 0.7596], ["O", 0.9624, 0.5, 0.8475], ["O", 0.4373, 0.4473, 0.1277], ["O", 0.7772, 0.8555, 0.753], ["O", 0.5615, 0.8507, 0.2067], ["O", 0.3894, 0.2159, 0.2148], ["O", 0.816, 0.4845, 0.3126], ["Al", 0.8186, 0.79, 0.0872], ["O", 0.3443, 0.5863, 0.9384], ["O", 0.9998, 0.223, 0.9036], ["Ga", 0.8155, 0.9324, 0.4628], ["Al", 0.6613, 0.9252, 0.2892], ["O", 0.4914, 0.9156, 0.6251], ["O", 0.2349, 0.6185, 0.1512], ["O", 0.8899, 0.9913, 0.8781], ["O", 0.7169, 0.8889, 0.0381], ["Al", 0.4931, 0.3218, 0.1924], ["Al", 0.9516, 0.3766, 0.9573], ["O", 0.3731, 0.4056, 0.7982], ["Ga", 0.2097, 0.2971, 0.1085], ["Ga", 0.49, 0.3195, 0.7188], ["O", 0.1046, 0.9691, 0.9502], ["O", 0.5711, 0.6867, 0.0139], ["O", 0.0739, 0.3863, 0.0515], ["O", 0.6735, 0.4742, 0.1244], ["Ga", 0.6587, 0.3722, 0.9947], ["O", 0.0899, 0.6713, 0.6138], ["Ga", 0.5012, 0.583, 0.5955], ["O", 0.2453, 0.2734, 0.4206], ["Ga", 0.077, 0.7027, 0.3266], ["Ga", 0.1032, 0.3288, 0.4622], ["O", 0.9553, 0.8517, 0.1213], ["Ga", 0.1842, 0.8824, 0.8365], ["Ga", 0.7447, 0.3496, 0.3517], ["O", 0.298, 0.7868, 0.7778], ["O", 0.0158, 0.5777, 0.2389], ["Ga", 0.3374, 0.5164, 0.2564], ["O", 0.8652, 0.2232, 0.7176], ["Al", 0.3865, 0.4347, 0.9547], ["Al", 0.9545, 0.7082, 0.5564], ["O", 0.7998, 0.3232, 0.9418], ["Ga", 0.7298, 0.9429, 0.8848], ["O", 0.6526, 0.6911, 0.613], ["Ga", 0.1718, 0.5549, 0.5444], ["O", 0.0188, 0.2275, 0.556], ["O", 0.4637, 0.6274, 0.2425], ["O", 0.9476, 0.6593, 0.4166], ["O", 0.484, 0.6962, 0.4803], ["Ga", 0.5509, 0.5737, 0.1246], ["O", 0.261, 0.8455, 0.5313], ["O", 0.2223, 0.4067, 0.5854], ["Ga", 0.0231, 0.1846, 0.7428], ["O", 0.8537, 0.0703, 0.5244], ["O", 0.7686, 0.6832, 0.1737], ["O", 0.0034, 0.3407, 0.33], ["O", 0.63, 0.3218, 0.7838], ["Ga", 0.9673, 0.9597, 0.2382], ["O", 0.496, 0.4267, 0.5916], ["O", 0.2017, 0.6261, 0.4001], ["O", 0.265, 0.9981, 0.743], ["Al", 0.284, 0.6939, 0.0289], ["O", 0.6613, 0.8928, 0.4415], ["O", 0.4369, 0.1665, 0.8216], ["Ga", 0.6783, 0.1897, 0.1996], ["O", 0.916, 0.8552, 0.5592], ["O", 0.1642, 0.753, 0.9633], ["O", 0.48, 0.6292, 0.7512], ["O", 0.5624, 0.9069, 0.879], ["Ga", 0.1182, 0.5062, 0.1461], ["O", 0.3008, 0.3179, 0.9895], ["Ga", 0.9304, 0.9153, 0.731], ["Ga", 0.3639, 0.3595, 0.5052], ["O", 0.7634, 0.3307, 0.5006], ["O", 0.0374, 0.8059, 0.7955], ["O", 0.948, 0.0885, 0.1262], ["O", 0.3288, 0.0198, 0.2896]]}, "structure_after_r2scan": {"lattice_angstrom": [[11.706, -0.015, -0.099], [-0.015, 11.602, 0.123], [-0.099, 0.123, 11.553]], "sites_fractional": [["Ga", 0.7553, 0.2351, 0.8182], ["O", 0.4053, 0.4244, 0.3683], ["O", 0.6038, 0.2256, 0.0413], ["O", 0.9832, 0.0739, 0.3469], ["Ga", 0.228, 0.3874, 0.7541], ["Al", 0.9574, 0.4999, 0.3651], ["O", 0.0442, 0.4696, 0.4908], ["Ga", 0.4259, 0.7742, 0.2242], ["Ga", 0.351, 0.8856, 0.6628], ["Ga", 0.0305, 0.0655, 0.5091], ["Ga", 0.0213, 0.8302, 0.9742], ["O", 0.1772, 0.5385, 0.777], ["O", 0.1777, 0.0516, 0.4523], ["O", 0.3805, 0.8011, 0.0723], ["O", 0.8908, 0.6547, 0.6747], ["Ga", 0.5702, 0.6158, 0.8796], ["Ga", 0.8518, 0.224, 0.5558], ["O", 0.7226, 0.6161, 0.8368], ["Ga", 0.3182, 0.1475, 0.7392], ["Ga", 0.2316, 0.918, 0.3854], ["O", 0.4736, 0.0202, 0.0568], ["Ga", 0.9875, 0.0792, 0.9709], ["O", 0.6022, 0.0664, 0.2547], ["O", 0.0278, 0.0348, 0.6794], ["O", 0.8148, 0.9262, 0.2938], ["O", 0.3225, 0.6112, 0.6032], ["O", 0.8845, 0.4992, 0.053], ["Ga", 0.3207, 0.6241, 0.7753], ["O", 0.5353, 0.4723, 0.9444], ["O", 0.1812, 0.2352, 0.7527], ["Ga", 0.2468, 0.1527, 0.326], ["O", 0.0918, 0.856, 0.3165], ["O", 0.3978, 0.233, 0.6244], ["Ga", 0.3302, 0.7143, 0.472], ["O", 0.6013, 0.3071, 0.2815], ["O", 0.8091, 0.238, 0.2383], ["O", 0.6877, 0.0997, 0.8601], ["O", 0.2163, 0.4144, 0.2245], ["O", 0.1425, 0.1848, 0.2047], ["Ga", 0.9747, 0.2029, 0.2431], ["Ga", 0.5758, 0.8102, 0.5415], ["O", 0.3205, 0.7957, 0.3293], ["O", 0.8881, 0.7376, 0.9583], ["Ga", 0.4441, 0.0716, 0.1994], ["Ga", 0.8542, 0.5893, 0.9247], ["Ga", 0.5417, 0.8589, 0.0336], ["Ga", 0.5378, 0.0892, 0.9244], ["Al", 0.7965, 0.5392, 0.1685], ["Al", 0.7582, 0.7067, 0.7159], ["Ga", 0.0398, 0.6282, 0.7583], ["O", 0.9654, 0.5066, 0.8498], ["O", 0.4315, 0.4354, 0.1269], ["O", 0.776, 0.8555, 0.7472], ["O", 0.5622, 0.8467, 0.2078], ["O", 0.3821, 0.2172, 0.2245], ["O", 0.8155, 0.4821, 0.3105], ["Al", 0.8197, 0.7918, 0.0872], ["O", 0.3379, 0.5875, 0.9435], ["O", 0.0006, 0.2244, 0.899], ["Ga", 0.8164, 0.9368, 0.4577], ["Al", 0.6614, 0.9273, 0.2846], ["O", 0.4943, 0.9087, 0.6218], ["O", 0.2212, 0.6242, 0.1514], ["O", 0.8919, 0.9832, 0.8803], ["O", 0.7181, 0.8921, 0.0385], ["Al", 0.4587, 0.3441, 0.251], ["Al", 0.9503, 0.3781, 0.9567], ["O", 0.3753, 0.4126, 0.8027], ["Ga", 0.2068, 0.2963, 0.1122], ["Ga", 0.4902, 0.3217, 0.7313], ["O", 0.1058, 0.9728, 0.9448], ["O", 0.5678, 0.6892, 0.0172], ["O", 0.066, 0.3787, 0.0581], ["O", 0.6715, 0.4696, 0.1164], ["Ga", 0.6527, 0.3673, 0.9805], ["O", 0.0938, 0.6718, 0.6088], ["Ga", 0.509, 0.5844, 0.6015], ["O", 0.2449, 0.2704, 0.4275], ["Ga", 0.0837, 0.6982, 0.3181], ["Ga", 0.1031, 0.3258, 0.4603], ["O", 0.9579, 0.8509, 0.1213], ["Ga", 0.1857, 0.8819, 0.8361], ["Ga", 0.7449, 0.3437, 0.3427], ["O", 0.2964, 0.7835, 0.7775], ["O", 0.0171, 0.5745, 0.239], ["Ga", 0.3169, 0.5316, 0.2696], ["O", 0.8688, 0.2318, 0.7134], ["Al", 0.3828, 0.4359, 0.9649], ["Al", 0.9597, 0.7123, 0.5507], ["O", 0.8047, 0.3283, 0.9406], ["Ga", 0.7273, 0.9432, 0.88], ["O", 0.6539, 0.6856, 0.611], ["Ga", 0.1752, 0.5519, 0.5488], ["O", 0.0198, 0.2249, 0.556], ["O", 0.4531, 0.6191, 0.2375], ["O", 0.9556, 0.659, 0.413], ["O", 0.4865, 0.6916, 0.4766], ["Ga", 0.5399, 0.5598, 0.1166], ["O", 0.2657, 0.8456, 0.5321], ["O", 0.23, 0.4051, 0.59], ["Ga", 0.0263, 0.1861, 0.7394], ["O", 0.852, 0.0701, 0.5276], ["O", 0.7722, 0.6828, 0.1725], ["O", 0.9984, 0.337, 0.3311], ["O", 0.6311, 0.3311, 0.8017], ["Ga", 0.9674, 0.9585, 0.2367], ["O", 0.4955, 0.428, 0.5949], ["O", 0.2166, 0.6111, 0.3933], ["O", 0.2724, 0.9971, 0.7449], ["Al", 0.2799, 0.6971, 0.0296], ["O", 0.6634, 0.893, 0.4385], ["O", 0.4417, 0.1788, 0.8345], ["Ga", 0.6674, 0.1941, 0.1834], ["O", 0.9214, 0.8591, 0.553], ["O", 0.1614, 0.7585, 0.9619], ["O", 0.4814, 0.6351, 0.7529], ["O", 0.5614, 0.9234, 0.8846], ["Ga", 0.1106, 0.5039, 0.1417], ["O", 0.2816, 0.3268, 0.9834], ["Ga", 0.9292, 0.9153, 0.7296], ["Ga", 0.3651, 0.3531, 0.5133], ["O", 0.7587, 0.3263, 0.4951], ["O", 0.0384, 0.8052, 0.7901], ["O", 0.9509, 0.0886, 0.1237], ["O", 0.3292, 0.0185, 0.2959]]}, "run_times": ["r²SCAN and HSE06 on the channel's crystal in our DFT code (8 atoms): 46 s on 16 vCPUs (Intel Xeon).", "melt, quench and vibrations of the glass with PET-MAD, 6 runs (125 atoms): 2,249 to 2,821 s each on 4 vCPUs (AMD EPYC).", "r²SCAN relaxation of the glass in our DFT code, 6 runs (125 atoms): 115 to 425 s each on 16 vCPUs (AMD EPYC, Intel Xeon).", "levels of the glass in our DFT code, once with HSE06 and twice with dielectric-dependent PBE0, 6 runs (125 atoms): 427 to 849 s each on 16 vCPUs (AMD EPYC, Intel Xeon).", "melt and quench of the insulator on the channel with PET-MAD, 10 runs (250 atoms): 1,284 to 1,690 s each on 16 vCPUs (AMD EPYC).", "r²SCAN relaxation of the stack in our DFT code, 10 runs (250 atoms): 217 to 850 s each on 16 vCPUs (AMD EPYC, Intel Xeon)."]}